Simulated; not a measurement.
{"formula": "Rb3Mn2H9", "space_group": "R-3c", "property": "Bader charges", "method": {"name": "r²SCAN, with Bader's analysis of the density", "program": "our DFT code", "known_error": "In our tests on over 100 crystals, our DFT code's and VASP's mean charges of an element differed by 0.01 e in the median, and by about 0.3 e at most, in perchlorates, where our DFT code's match a calculation with all the electrons."}, "notes": ["Sites are numbered by element in the order of the structure's list, and are given only where an element's atoms differ by 0.05 e or more.", "A Bader charge is not an oxidation state: in a salt it's usually smaller, and in an alloy it also counts how the atoms share the space.", "Our own script averages the atoms' charges, and gives any maximum of the density on a bond between two like atoms of a non-metal or metalloid to those atoms.", "The remaining notes are on the crystal's structure and ground state.", "r²SCAN can choose the wrong magnetic order, or give one to a crystal that really has none."], "caution": "The crystal's structure or ground state is in some doubt; see the notes after the results.", "values": {"mean_charges_e": {"Rb": 0.82, "Mn": 1.14, "H": -0.53}, "charges_of_unlike_sites_e": {"H1": -0.44, "H2": -0.57}, "mean_basin_volumes_Å3": {"Rb": 29.1, "Mn": 12.5, "H": 12.6}}, "structure": {"cell": {"a": 10.37, "c": 14.552}, "sites": [["Rb", "18e", 0.346, 0, 0.25], ["Mn", "12c", 0, 0, 0.1579], ["H", "18e", 0.8865, 0, 0.25], ["H", "36f", 0.0046, 0.1519, 0.3922]], "relaxed_in": "r²SCAN", "starting_structure": "a calculated one from the Alexandria database"}, "ground_state": {"method": "r²SCAN", "program": "our DFT code", "energy_above_hull_meV_per_atom": 7, "magnetic_order": "antiferromagnetic"}, "notes_on_the_results": {"notes": ["The remaining notes are on the crystal's structure and ground state.", "Without a U, the gap in r²SCAN of a compound with moments on an open d shell can be several times too narrow."]}, "run_times": {"this_property": ["Our DFT code, r²SCAN single point with Bader charges (56 atoms, 54 k-points, spin-polarised): 84 s on 16 vCPUs (Intel Xeon)."]}}